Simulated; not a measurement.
{"formula": "TiNb3N4", "space_group": "Pm-3m", "property": "thermal expansion", "method": {"name": "harmonic phonons by finite displacements in r²SCAN", "program": "Our DFT code for the forces and phonopy 4.13 for the interpolation, with our own scripts for the force constants and sums", "known_error": "In our tests of r²SCAN, 11 of 136 crystals with a measured structure had an imaginary mode, and in 7 crystals whose lowest mode was at 20i to 73i cm⁻¹, VASP's lay within 9 cm⁻¹ of it."}, "notes": ["The electrons are smeared by 0.15 eV, which weakens any anomaly that comes from the Fermi surface.", "In a metal an imaginary mode can depend on the functional: in our test on a compound without moments, one of about 70i cm⁻¹ in r²SCAN was a real 75 in PBEsol.", "The k-points can move a metal's low modes far: in our tests a denser mesh raised one by half in one metal, and made a large imaginary one real in another."], "caution": "Some of these results are doubtful; see the notes after them.", "structure": {"cell": {"a": 4.373}, "sites": [["Ti", "1a", 0, 0, 0], ["Nb", "3c", 0, 0.5, 0.5], ["N", "1b", 0.5, 0.5, 0.5], ["N", "3d", 0.5, 0, 0]], "relaxed_in": "r²SCAN", "starting_structure": "an ordered model of a disordered alloy, made by putting other elements into a structure from the Materials Project or the Crystallography Open Database and relaxing it with the learned potential PET-OMat"}, "values": {"mean_linear_expansion_at_300_K_1e-6_per_K": null}, "ground_state": {"method": "r²SCAN", "program": "our DFT code", "energy_above_hull_meV_per_atom": 178, "magnetic_order": "none"}, "notes_on_the_results": {"notes": ["No expansion was calculated, since the quasi-harmonic approximation needs every phonon to be real.", "The imaginary modes weren't calculated again with more k-points, although too few can make one where the bands are steep.", "There are imaginary modes at 3 of the 5 wavevectors that were calculated. The lowest calculated mode is 199i cm⁻¹ at Γ. It has 79% of its kinetic energy on Nb and 17% on N. N moves furthest. So the crystal, as calculated, would distort at 0 K, unless zero-point motion prevents it. Heat can make such a structure stable, which harmonic phonons can't show."]}, "run_times": {"this_property": ["Our DFT code, r²SCAN single point (8 atoms, 1,024 k-points): 9 s on 4 vCPUs (AMD EPYC).", "Our DFT code, r²SCAN single point, 13 runs: from 16 s (8 atoms, 1,024 k-points) to 89 s (32 atoms, 256 k-points) on 16 vCPUs (AMD EPYC), summing to 8.9 min.", "phonopy, phonon spectrum and thermal properties from given force constants (8 atoms): 1 s on 4 vCPUs (Intel Xeon).", "phonopy, phonon density of states from given force constants (8 atoms): 2 s on 4 vCPUs (AMD EPYC).", "Together these used 2.4 vCPU-hours."]}}